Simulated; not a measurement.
{"fragment": "Rh(CH2CHCH2)(CO)2", "formula": "RhC5H5O2", "covered_by": "H*, 8 in the cell, or 7.9 a nm²", "face": "RhAl(110)", "about": "Part of a network of reactions for the thermal atomic layer deposition of RhAl on itself. The slab was cut from the crystal at rev-vdW-DF2's lattice (a = 2.990 Å), and is 6.4 Å thick, with its lowest 50% of atoms held and Al and Rh outermost. In rev-vdW-DF2 it had the lowest surface energy of 8 endings of 5 low-index faces that aren't polar, each in its smallest cell, at chemical potentials midway between those of the film's equilibria with its two neighbouring solids. In rev-vdW-DF2's tests of this slab with Cl, CO and an adatom, a finer k-mesh than the energies' moved an energy of adsorption by up to 0.04 eV (2.3%), a wider cell (where the site was the same) by 0.009 eV (0.5%), and more held layers by 0.06 eV (3.7%), where the percentages are of those energies' mean size.", "method": "Plane-wave PAW DFT in our DFT code. rev-vdW-DF2 made the structures and vibrations, from starts that learned potentials proposed, and r²SCAN+rVV10, optB88-vdW and RPBE are single points on those structures. optB88-vdW is close kin to rev-vdW-DF2, so their agreement shows little. RPBE has no dispersion, so it binds large fragments too weakly, to the slab and to each other. A star marks what is adsorbed. Energies are electronic, with no zero-point energy unless they say so. PET-MAD ran with D3 dispersion. The slab is Al32Rh32, with its lowest 32 atoms held, in a cell of 1.01 nm² by 25 Å, with a dipole correction. Its k-mesh is 2×2 shifted for structures and 3×3 for energies, which are extrapolated from a Gaussian smearing of 0.2 eV. Each energy had a search for lower electronic states. rev-vdW-DF2's also tested for a magnet, and the other methods have spin only where it found one. In a bond or a structure the slab's atoms are marked (s) and the layer's (l), and z is from the slab's highest atom under the layer alone. Atoms count as bonded within 1.22 times the sum of their covalent radii plus 0.1 Å, and hollows of different stacking aren't told apart. Wavenumbers are with the slab held still, so by the reduced mass the stretch of a bond to one of its atoms is too low, by up to about half where that atom is much the lighter. The layer is held still too, so the stretch of a heavy atom's bond to one of its light atoms can be several times too low. The layer's copies are spectators, and whatever the equation names is added to them. Every structure has that same count, which stay whole on the slab but are arranged anew, and its energy is taken against the layer alone, as its own search arranged it, which needn't be the lowest way. What is added can squeeze the spectators into the rest of a small cell, which can cost more than on a wide face at this coverage. Only a metal atom that is added, bare or in a complex, may bond to spectators, and not if one of its ligands is their like. Any other bond to one counts as another species, and so as another step. Whether such a layer would form, or last at a process's temperature, isn't tested here.", "the_layer_alone_in_rev-vdW-DF2": {"copies_by_their_bonds": {"H to 1 Al and 2 Rh": 8}}, "known_errors": ["Against 9 binding energies of H, O and small molecules on Ru, Rh and Ir, derived from measurements, the mean absolute error was 0.33 eV (29% of the mean size) in rev-vdW-DF2, 0.49 (43%) in r²SCAN+rVV10, 0.33 (29%) in optB88-vdW and 0.29 (25%) in RPBE. In rev-vdW-DF2, all of them were too strong. RPBE's error is mostly that of NH₃ and two alkanes, which it binds too weakly or not at all. In rev-vdW-DF2, 7 differences between them of over 0.2 eV (0.61 on average) were 25% off, and 100% had the right sign. So rev-vdW-DF2 missed our pass mark (0.2 eV and 25%, with differences under 50% off and 85% right in sign). Trends between faces are barely tested. No measured case had a halogen, a precursor or a large ligand, or was on Mo or a compound.", "In all 26 whole reactions that were checked against tabulated enthalpies (of metal halides, carbonyls and RuO₄), all four methods put the way from the gaseous precursor to the film too far uphill, by a mean 1.6 to 1.9 eV a molecule (47% to 57% of the mean size). Their spread doesn't show this error, and how it's shared among the steps is unknown.", "That check is of clean faces. Among spectators only two values were checked, water's binding among O on Ru and CO's barrier to burning among O on Rh (with 0.44 of a layer, against the measured 0.5), and the mean absolute error was 0.18 eV (20% of the mean size) in rev-vdW-DF2, 0.33 (37%) in r²SCAN+rVV10, 0.18 (21%) in optB88-vdW and 0.27 (30%) in RPBE. These are too few for a pass.", "A lower arrangement may exist. A fragment that is no step's reactant has seldom had such a start.", "Of 161 random states and tops on covered faces, a search twice as long from another seed found one lower by over 0.1 eV for 29 (18%), by 1.12 eV at most, and only a higher one for 25. It found one for 1 of the 2 that had none.", "In 14 random cases with no spin in the narrower cells, VASP's r²SCAN+rVV10 gave the saddles' heights over their two ends within 0.008 eV of this program's on average (1.0% of their mean size), and 0.04 eV at worst."], "search": "The learned potential PET-MAD relaxed 56 starts, and then 64 changes to the lowest. The starts brought the free molecule down onto the layer or into a hole in it, or took its poses from the clean face, so a lower form may lie behind a barrier. Another learned potential relaxed the lowest again. DFT relaxed 5 of the proposed structures.", "reaction": "Rh(CH2CHCH2)(CO)2(g) → Rh(CH2CHCH2)(CO)2*", "its_energy_eV": {"covered": {"rev-vdW-DF2": -2.24, "r²SCAN+rVV10": -2.58, "optB88-vdW": -2.23, "RPBE": -0.63, "range": "1.95 eV, 102% of their mean size (0.35 eV without RPBE)", "signs": "agree"}, "clean": {"rev-vdW-DF2": -2.96, "r²SCAN+rVV10": -3.33, "optB88-vdW": -2.89, "RPBE": -1.47}}, "rise_from_the_clean_face_eV": {"rev-vdW-DF2": 0.72, "r²SCAN+rVV10": 0.75, "optB88-vdW": 0.66, "RPBE": 0.84, "range": "0.18 eV, 24% of their mean size (0.09 eV without RPBE)", "signs": "agree"}, "entrance": "PET-MAD pressed the molecule through the layer onto the slab and lifted it off in several ways, and DFT relaxed only the highest point of the lowest one or two, with the height of its centre held and springs that keep its bonds from stretching far, which can raise it. A point whose layer then moved by over 0.8 Å is passed over, so the easiest way in may be lower. It lay 3.7 Å from the slab, and at -0.39 eV against the free molecule in rev-vdW-DF2. So no clear barrier over the gas was seen, but the potential may hide one further in.", "in_rev-vdW-DF2": {"bonded": "Rh to 1 Al and 2 Rh; C to 1 Rh (×2)", "bonded_on_the_clean_face": "Rh to 1 Al and 2 Rh; C to 1 Rh (×2)", "bonds_to_the_slab_Å": {"Rh1–Al(s)": [2.46], "Rh1–Rh(s)": [2.81, 2.82], "C10–Rh(s)": [1.99], "C12–Rh(s)": [1.99]}, "own_bonds_Å": {"Rh1–C2": 2.2, "Rh1–C5": 2.17, "C2–C5": 1.41, "Rh1–C7": 2.2, "C5–C7": 1.41, "Rh1–C10": 2.06, "C10–O11": 1.18, "Rh1–C12": 2.06, "C12–O13": 1.18}, "bader_charge_e": -0.62, "bader_charges_e": {"Rh1": 0.01, "C2": -0.12, "C5": -0.05, "C7": -0.12, "C10": 0.79, "O11": -1.11, "C12": 0.8, "O13": -1.11}, "work_function_eV": {"the_layer_alone": 4.93, "with_it": 4.43}, "wavenumbers_cm-1": "53 67 73 84 91 116 131 156 218 225 328 349 367 374 388 414 434 436 478 500 741 742 893 910 926 988 1004 1207 1212 1377 1452 1488 1797 1814 3027 3029 3062 3117 3119", "to_the_nearest_spectators_Å": ["H6–H(l) 2.28", "H8–H(l) 2.84", "O13–H(l) 3.00"], "structure_Å": "Rh1 0.00 0.00 2.18; C2 0.16 -1.59 3.70; H3 -0.54 -1.22 4.45; H4 0.03 -2.63 3.40; C5 1.42 -0.97 3.51; H6 2.21 -1.51 2.99; C7 1.54 0.43 3.70; H8 2.46 0.93 3.40; H9 0.94 0.95 4.44; C10 -0.24 2.04 2.01; O11 -0.48 2.79 2.89; C12 -1.99 -0.51 2.02; O13 -2.77 -0.56 2.91; Al(s) 0.93 -0.67 0.00; Rh(s) -0.01 1.82 0.04; Rh(s) -1.73 -0.62 0.05; H(l) 3.04 -2.15 0.95; H(l) 3.97 0.83 0.99; H(l) -4.30 -2.51 1.21"}, "run_times": ["a search for a fragment's layers with the learned potential PET-MAD (88 atoms): 1,037 s on 16 vCPUs (AMD EPYC).", "anneals by molecular dynamics, and relaxations with a learned potential, and not DFT (72 atoms): 106 s on one shared H100.", "relaxations with a learned potential, and not DFT, 2 runs (72 to 85 atoms): 1 s each on one shared H100.", "rev-vdW-DF2 relaxation of a slab in our DFT code, 9 runs (72 to 85 atoms): 29 to 311 s each on 16 vCPUs (AMD EPYC, Intel Xeon).", "rev-vdW-DF2 single point on a slab in our DFT code, with a search for lower electronic states, 5 runs (72 to 85 atoms): 13 to 198 s each on 16 vCPUs (AMD EPYC).", "a search for a fragment's poses with the learned potential PET-MAD (77 atoms): 790 s on 16 vCPUs (AMD EPYC).", "a search for a fragment's poses among spectators with the learned potential PET-MAD (85 atoms): 592 s on 16 vCPUs (AMD EPYC).", "r²SCAN+rVV10 single point on a slab in our DFT code, with a search for lower electronic states, 3 runs (72 to 85 atoms): 85 to 152 s each on 16 vCPUs (AMD EPYC).", "optB88-vdW single point on a slab in our DFT code, with a search for lower electronic states, 3 runs (72 to 85 atoms): 35 to 109 s each on 16 vCPUs (AMD EPYC, Intel Xeon).", "RPBE single point on a slab in our DFT code, with a search for lower electronic states, 3 runs (72 to 85 atoms): 26 to 42 s each on 16 vCPUs (AMD EPYC, Intel Xeon).", "rev-vdW-DF2 force constants of an adsorbate by finite differences in our DFT code, 3 runs (85 atoms): 344 to 770 s each on 16 vCPUs (AMD EPYC, Intel Xeon).", "rev-vdW-DF2 relaxation with a molecule's height held in our DFT code, with the learned potential PET-MAD choosing the steps, 2 runs (85 atoms): 90 to 96 s each on 16 vCPUs (AMD EPYC)."]}